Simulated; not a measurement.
{"formula": "Ga2O3", "space_group": "Pbcn", "property": "point defect", "of": {"defect": "Cr on Ga's site"}, "method": {"name": "r²SCAN supercell at one k-point, searched from several starting structures in PBEsol, corrected for its size, and set against HSE06's band edges", "program": "VASP 6.6.1, with our DFT code for the band edges and the permittivity, and pydefect 0.10.1 for the correction", "known_error": "Twenty-nine levels of Ti to Cu, nearly all in tetrahedral semiconductors, were 0.2 eV from measured ones on average, but both in gaps of over 3.5 eV were 0.8 too high; formation energies were 0.5 eV off for Schottky and Frenkel pairs, nearly all in halides, and a like calculation of neutral oxygen vacancies was 0.8 eV off."}, "notes": ["Charges from +3 to −1 were calculated, in a supercell of 80 atoms whose images lie 10.0 Å apart. There, at one mean-value k-point, away from Γ, VASP relaxed 34 defect structures with PBEsol, and then, with r²SCAN, the best at each charge that the defect held. A relaxation stops, often at its first step in the second functional, once it is predicted to gain under 4 meV more in the first or 8 meV in the second, and that gain is counted. One that runs out of steps may have up to 50 meV left. The size correction (after Kumagai and Oba) uses a static permittivity of 13.2 to 19.3 by axis.", "The remaining notes are on the crystal's structure and ground state.", "The gap in r²SCAN is typically 20 to 30% too narrow, by our tests."], "caution": "Some of these results are doubtful; see the notes after them.", "values": {"host_band_gap_eV": 4.3, "stable_charges": [3, 2, 1, 0], "transition_levels": [{"charges": "+3/+2", "above_valence_band_eV": 0.8, "below_conduction_band_eV": 3.5}, {"charges": "+2/+1", "above_valence_band_eV": 1.28, "below_conduction_band_eV": 3.01}, {"charges": "+1/0", "above_valence_band_eV": 1.9, "below_conduction_band_eV": 2.39}], "formation_energy_with_fermi_level_at_valence_band_top_eV": {"+3": -3.82, "+2": -3.02, "+1": -1.74, "0": 0.17}, "formation_energy_with_fermi_level_in_mid_gap_eV": 0.17, "growth_for_these_energies": {"favours_the_defect": "most", "chemical_potentials_from_elements_at_0_K_eV": {"Cr": -3.43, "Ga": -2.36}, "in_equilibrium_with": ["solid Cr₂O₃ from the Materials Project"]}, "unpaired_electrons": {"+3": 0, "+2": 1, "+1": 2, "0": 3}, "capture_of_a_carrier": {"charge_before": 1, "captures": "electron", "zero_phonon_line_eV": 2.39, "relaxation_energy_eV": 0.97, "mean_phonon_energy_meV": 76, "huang_rhys_factor": 12.8, "classical_barrier_to_nonradiative_capture_eV": 0.52, "emission_peak_if_radiative_eV": 1.42, "emission_width_at_300_K_eV": 0.68}}, "structure": {"cell": {"a": 7.351, "b": 4.996, "c": 5.11}, "sites": [["Ga", "8d", 0.1138, 0.2473, 0.0286], ["O", "4c", 0, 0.9525, 0.25], ["O", "8d", 0.1538, 0.3925, 0.3971]], "relaxed_in": "r²SCAN", "starting_structure": "a calculated one from the Materials Cloud three-dimensional crystals database, as copied in the data set Massive Atomic Diversity"}, "ground_state": {"method": "r²SCAN", "program": "our DFT code", "energy_above_hull_meV_per_atom": 77, "magnetic_order": "none"}, "notes_on_the_results": {"notes": ["Aligned by the mean electrostatic potential, HSE06's valence-band top lies 0.80 eV below r²SCAN's, and its conduction-band bottom 0.26 eV above r²SCAN's, whose gap is 3.24 eV with the supercell's settings. Unless it is said below, a deep level stays put while those edges move, so its depth changes by that edge's shift.", "At a charge of +3, it has 6 O at 1.69 to 2.11 Å, where Ga had 6 O at 1.93 to 2.13 Å. At a charge of +2, with one unpaired electron and 81% of the atoms' spin on one Cr, it has 6 O at 1.75 to 2.09 Å, where Ga had 6 O at 1.93 to 2.13 Å. At a charge of +1, with two unpaired electrons and 90% of the atoms' spin on one Cr, it has 6 O at 1.82 to 2.03 Å, where Ga had 6 O at 1.93 to 2.13 Å. At a charge of 0, with three unpaired electrons and 96% of the atoms' spin on one Cr, it has 6 O at 1.93 to 2.04 Å, where Ga had 6 O at 1.93 to 2.13 Å.", "Lower forms of this crystal don't count as competing phases. So where a listed phase is only such a form with defects in it, as judged by its atoms' distances to their neighbours, its energy is raised by this crystal's height above that form.", "At a charge of +1 the defect can capture an electron from the conduction-band bottom, which frees 2.39 eV. The atoms then move, by 1.4 amu^½ Å in mass-weighted distance, and give 0.97 eV to phonons, so the emission peaks at 1.42 eV. Of that relaxation, 0.37 eV is the correction for the cell's size, mostly for the ions' polarisation beyond it. The motion and its forces are only those within the cell. By the forces that set off that motion, the phonons' mean energy is 76 meV, and so the Huang–Rhys factor is 13. That makes the band 0.64 eV wide at half its height in the cold, and 0.68 eV at 300 K. The two states' parabolas cross 0.52 eV up, which is the classical barrier to capture without light. Any error in HSE06's gap passes into these energies. Stiff modes rule the phonons' mean energy, so the Huang–Rhys factor is a lower bound. This isn't the light of a transition within Cr's own d or f shells, which wasn't calculated. In our tests in GaN, this method's emission peaks were 0.15 to 0.9 eV too low.", "At a charge of +1 and −1 at least one starting structure didn't settle, or rearranged the whole cell, and is left out. Where Cr has a partly filled d or f shell, its levels are less sure, since r²SCAN misplaces such a shell.", "O₂ is taken as no richer than at 1000 K and 1 bar, and all else is at 0 K. With the Fermi level less than 1.74 eV above the valence-band top its energy is below zero, so it would form until it had pushed the Fermi level back.", "By this method, the last hole at a charge of +3 is bound hardly more deeply, if at all, than one that traps itself in the perfect crystal, which gains 0.76 eV with its self-interaction avoided. So it may belong or pass to the host, and that charge may not be stable. Only the nearest neighbours are listed, so longer bonds may be left out. HSE06 often makes so wide a gap too narrow, by a few tenths of an eV or, in the widest, by over 2 eV, so levels may lie further from one edge or both than is given, and one just inside the true gap may be missed. The edges' error also passes into the formation energies of charged states, and of those with a shallow or localised carrier.", "The remaining notes are on the crystal's structure and ground state.", "The crystal lies 77 meV per atom above another structure of this formula, a measured one (COD 2004987) in space group C2/m."]}, "run_times": {"this_property": ["Our DFT code, r²SCAN single point (20 atoms, 75 k-points): 8 s on 4 vCPUs (AMD EPYC).", "Our DFT code, HSE06 single point with band energies (20 atoms, 36 k-points, bands at 4 k-points): 67 s on 16 vCPUs (AMD EPYC).", "Our DFT code, r²SCAN single point with band energies (20 atoms, 96 k-points, bands at 4 k-points): 11 s on 4 vCPUs (AMD EPYC).", "Our DFT code, r²SCAN DFPT Γ-point phonons, permittivity and Born charges with their ground state (20 atoms, 75 k-points, further k-points of its own for the field's response): 37 s on 16 vCPUs (AMD EPYC).", "pydefect, finite-size charge corrections, 24 runs: 1 to 3 s each on 4 vCPUs (AMD EPYC), summing to 55 s.", "Its runs, timed or not, include those on the perfect crystal, and any on an element, but not those behind its hull of competing phases."]}}